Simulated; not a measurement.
{"formula": "C20H20N4O18Tb2", "space_group": "P-1", "property": "one free layer's structure and bands, and the energy to peel it off the crystal", "method": {"name": "r²SCAN+rVV10, with HSE06 for the gap that is marked so", "program": "our DFT code", "known_error": "In our tests its exfoliation energies lay within the wide scatter of measurements for three crystals and 35% under the one measurement for a fourth, the gaps of 11 monolayers were on average a fifth narrower than tunnelling spectra give on a substrate (which itself narrows them), and the ionisation energies of three dichalcogenides were within 0.15 eV of the usual values on a substrate, so that with the narrow gaps their affinities came out 0.4 to 0.6 eV too large, while wide-gap BN's ionisation energy was 1.5 eV too small. Those tests were all without HSE06."}, "notes": ["The layers touch through hydrogen atoms and may be held by hydrogen bonds, which hold none of the crystals in our tests.", "Here k is in the reciprocal vectors of the layer's cell.", "The band edges leave out the 4f levels of Tb, which may really lie in the gap and set the ionisation energy or the affinity.", "The layer's values leave out spin–orbit coupling.", "The shortest contact between the crystal's layers is H–O.", "The layer was relaxed with about 14 Å of vacuum between its images, keeping its symmetry, and wasn't tested for distortions or unstable vibrations. Its cell is converged to about 0.3% by its stress, with any steps made between relaxations in fixed cells.", "The space group and the ground state are the bulk crystal's, as are the sizes of the errors in the later notes, though their warnings about the method hold for the layer too.", "The remaining notes are on the crystal's structure and ground state.", "Tb is calculated as trivalent, with its 4f electrons held in the core, so their moment and levels are left out. Its PAW file is pslibrary's, regenerated with an added f projector that was set by agreement with VASP.", "Tb's filled 4f level can really lie above the anions' bands, and narrow the gap greatly.", "The gap in r²SCAN+rVV10 is usually too narrow, unless a real 4f level lies inside it."], "caution": "Some of these results are doubtful; see the notes after them.", "structure": {"free_layer": {"layer_group_in_its_standard_setting": "p-1", "cell": {"a": 6.368, "b": 10.829, "gamma": 108.14}, "columns": ["element", "x", "y", "height_Å"], "atoms": [["N", 0.0786, 0.4538, -5.279], ["N", 0.0212, 0.5813, -3.668], ["N", 0.9788, 0.4187, 3.668], ["N", 0.9214, 0.5462, 5.279], ["H", 0.119, 0.4274, -6.182], ["H", 0.1057, 0.6532, -5.634], ["H", 0.0446, 0.1846, -4.678], ["H", 0.5243, 0.767, -3.534], ["H", 0.8852, 0.7025, -3.05], ["H", 0.2783, 0.7264, -3.035], ["H", 0.938, 0.856, -2.923], ["H", 0.297, 0.0552, -1.658], ["H", 0.5409, 0.0611, -1.295], ["H", 0.9172, 0.4747, -1.062], ["H", 0.0828, 0.5253, 1.062], ["H", 0.4591, 0.9389, 1.295], ["H", 0.703, 0.9448, 1.658], ["H", 0.062, 0.144, 2.923], ["H", 0.7217, 0.2736, 3.035], ["H", 0.1148, 0.2975, 3.05], ["H", 0.4757, 0.233, 3.534], ["H", 0.9554, 0.8154, 4.678], ["H", 0.8943, 0.3468, 5.634], ["H", 0.881, 0.5726, 6.182], ["Tb", 0.6066, 0.7848, -0.88], ["Tb", 0.3934, 0.2152, 0.88], ["C", 0.0713, 0.5738, -4.93], ["C", 0.0302, 0.3769, -4.148], ["C", 0.0161, 0.2484, -3.914], ["C", 0.9931, 0.4587, -3.145], ["C", 0.9627, 0.2028, -2.625], ["C", 0.9298, 0.0618, -2.363], ["C", 0.9406, 0.412, -1.853], ["C", 0.9281, 0.2842, -1.603], ["C", 0.4837, 0.4785, -0.742], ["C", 0.9072, 0.2376, -0.185], ["C", 0.0928, 0.7624, 0.185], ["C", 0.5163, 0.5215, 0.742], ["C", 0.0719, 0.7158, 1.603], ["C", 0.0594, 0.588, 1.853], ["C", 0.0702, 0.9382, 2.363], ["C", 0.0373, 0.7972, 2.625], ["C", 0.0069, 0.5413, 3.145], ["C", 0.9839, 0.7516, 3.914], ["C", 0.9698, 0.6231, 4.148], ["C", 0.9287, 0.4262, 4.93], ["O", 0.42, 0.7947, -3.0], ["O", 0.8172, 0.7714, -2.941], ["O", 0.0686, 0.013, -2.83], ["O", 0.7565, 0.9996, -1.727], ["O", 0.5178, 0.5682, -1.595], ["O", 0.4103, 0.0814, -0.964], ["O", 0.4282, 0.3593, -0.963], ["O", 0.2319, 0.7364, -0.564], ["O", 0.961, 0.8208, -0.193], ["O", 0.039, 0.1792, 0.193], ["O", 0.7681, 0.2636, 0.564], ["O", 0.5718, 0.6407, 0.963], ["O", 0.5897, 0.9186, 0.964], ["O", 0.4822, 0.4318, 1.595], ["O", 0.2434, 0.0004, 1.727], ["O", 0.9314, 0.987, 2.83], ["O", 0.1828, 0.2286, 2.941], ["O", 0.58, 0.2053, 3.0]], "relaxed_in": "r²SCAN+rVV10"}, "bulk_crystal": {"cell": {"a": 6.427, "b": 9.505, "c": 10.811, "alpha": 100.7, "beta": 106.96, "gamma": 104.22}, "sites": [["N", "2i", 0.1675, 0.4072, 0.389], ["N", "2i", 0.2789, 0.6053, 0.3137], ["H", "2i", 0.0768, 0.1387, 0.0859], ["H", "2i", 0.1078, 0.3834, 0.181], ["H", "2i", 0.0911, 0.2974, 0.386], ["H", "2i", -0.0767, 0.3306, 0.8165], ["H", "2i", 0.178, 0.4291, 0.8841], ["H", "2i", 0.1865, 0.88, 0.9696], ["H", "2i", 0.2499, 0.4511, 0.6729], ["H", "2i", 0.4395, 0.661, 0.2177], ["H", "2i", 0.4226, 0.6508, 0.0642], ["H", "2i", 0.5109, 0.8943, 0.5026], ["Tb", "2i", 0.1701, 0.1106, 0.813], ["C", "2i", 0.0208, 0.0827, 0.4979], ["C", "2i", 0.1784, 0.4575, 0.2821], ["C", "2i", 0.2675, 0.5309, 0.5004], ["C", "2i", 0.3024, 0.5468, 0.6355], ["C", "2i", 0.3391, 0.6548, 0.4514], ["C", "2i", 0.4077, 0.0269, 0.2312], ["C", "2i", 0.4143, 0.6916, 0.7226], ["C", "2i", 0.4543, 0.7987, 0.5395], ["C", "2i", 0.4653, 0.7091, 0.8691], ["C", "2i", 0.4894, 0.8166, 0.6752], ["O", "2i", 0.0284, 0.8964, 0.6172], ["O", "2i", 0.0703, 0.3339, 0.8789], ["O", "2i", 0.0679, 0.894, 0.898], ["O", "2i", 0.1001, 0.1815, 0.6085], ["O", "2i", 0.2157, 0.9474, 0.2265], ["O", "2i", 0.3181, 0.6312, 0.9049], ["O", "2i", 0.3409, 0.1981, 0.0495], ["O", "2i", 0.4811, 0.0204, 0.8365], ["O", "2i", 0.4699, 0.3253, 0.8417]], "relaxed_in": "r²SCAN+rVV10", "starting_structure": "a measured one from the Crystallography Open Database"}}, "values": {"exfoliation_energy_meV_per_Å2": 44.1, "exfoliation_energy_meV_per_atom": 46, "exfoliation_energy_without_relaxing_the_layer_meV_per_Å2": 53.3, "layer_band_gap_eV": 3.7, "layer_gap_is_direct": null, "layer_least_direct_gap_eV": 3.72, "layer_least_direct_gap_at": "k = (0.5, −0.5)", "layer_band_gap_hse06_eV": 4.71, "layer_ionisation_energy_eV": 4.48, "layer_electron_affinity_eV": 0.78, "layer_magnetic_order_without_4f_moments": "none", "layer_thickness_between_outermost_nuclei_Å": 12.36, "layer_strain_when_freed_percent": {"least": -1.9, "greatest": 0.5}, "layer_spacing_in_the_crystal_Å": 8.85, "shortest_contact_between_layers_Å": 1.8}, "ground_state": {"method": "r²SCAN+rVV10", "program": "our DFT code", "energy_above_hull_meV_per_atom": 126, "magnetic_order_without_4f_moments": "none"}, "notes_on_the_results": {"notes": ["The layer changes its shape when it's freed, with atoms moving by up to 0.8 Å.", "The layer's gap comes out indirect, with its valence top at k = (0.5, −0.5) and its conduction bottom at k = (0.5, 0), but by under 0.1 eV, too little for the method to settle.", "In HSE06, by our DFT code, at the same positions and without spin–orbit coupling, the layer's gap is 4.71 eV, direct or nearly so. The crystal's gap in HSE06 is 4.10 eV."]}, "run_times": {"this_property": ["Our DFT code, r²SCAN+rVV10 single point, 10 runs (64 atoms): from 11 s (36 k-points) to 22 s (12 k-points, cell with vacuum) on 16 vCPUs (AMD EPYC), summing to 2.7 min.", "Our DFT code, r²SCAN+rVV10 relaxation in a fixed cell, 7 runs (64 atoms): from 34 s (36 k-points, 11 steps) to 2.6 min (12 k-points, cell with vacuum, 19 steps) on 16 vCPUs (AMD EPYC), summing to 9.0 min.", "Our DFT code, r²SCAN+rVV10 single point with band energies, 2 runs (64 atoms, 12 k-points, cell with vacuum): 55 s (bands at 45 k-points) and 61 s (bands at 56 k-points) on 16 vCPUs (AMD EPYC).", "Our DFT code, HSE06 single point with band energies (64 atoms, 6 k-points, bands at 4 k-points, cell with vacuum): 22 min on 32 vCPUs (AMD EPYC).", "Our DFT code, HSE06 single point with band energies (64 atoms, 12 k-points, bands at 1 k-point): 4.2 min on 16 vCPUs (AMD EPYC).", "Together these used 16 vCPU-hours."]}}